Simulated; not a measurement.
{"step": "SiH2OC(CH3)(CHC(CH3)(O))* → SiHOC(CH3)(CHC(CH3)(O))* + H*", "face": "Rh(100)", "about": "Part of a network of reactions for the thermal atomic layer deposition of Rh on itself. The slab was cut from the crystal at rev-vdW-DF2's lattice (a = 3.811 Å), and is 7.6 Å thick, with its lowest 60% of atoms held. In rev-vdW-DF2 its surface energy is 14% above that of the lowest face that was tried, (111). In rev-vdW-DF2's tests of this slab with Cl, CO and an adatom, a finer k-mesh than the energies' moved an energy of adsorption by up to 0.01 eV (0.6%), a wider cell (where the site was the same) by 0.007 eV (0.4%), and more held layers by 0.02 eV (1.1%), where the percentages are of those energies' mean size.", "method": "Plane-wave PAW DFT in our DFT code. rev-vdW-DF2 made the structures and vibrations, from starts that learned potentials proposed, and r²SCAN+rVV10, optB88-vdW and RPBE are single points on those structures. optB88-vdW is close kin to rev-vdW-DF2, so their agreement shows little, and RPBE has no dispersion, so it binds large fragments too weakly. A star marks what is adsorbed. Each fragment is alone in its cell on a clean face, where a film that grows is crowded and rough. Energies are electronic, with no zero-point energy unless they say so. The slab is Rh80, with its lowest 48 atoms held, in a cell of 1.16 nm² by 25 Å, with a dipole correction. Its k-mesh is 2×2 shifted for structures and 3×3 for energies, which are extrapolated from a Gaussian smearing of 0.2 eV. Each energy had a search for lower electronic states. rev-vdW-DF2's also tested for a magnet, and the other methods have spin only where it found one. Wavenumbers are with the slab held still, so by the reduced mass the stretch of a bond to one of its atoms is too low, by up to about half where that atom is much the lighter. Reactants and products are each at their lowest found, and apart, from runs that aren't among those timed here. Atoms count as bonded within 1.22 times the sum of their covalent radii plus 0.1 Å, and hollows of different stacking aren't told apart.", "search": "The learned potential PET-MAD began 18 scans and 40 guesses with the bonds half made, and refined the lowest, which it also tried at 24 other places. Another learned potential climbed from 32 copies of the lowest tops. DFT tried 3 of the lowest paths, and a lower one may exist. Moves between sites and conformers are taken to be faster than the step. One calculator jumped between all these structures, which is the likely cause of any warning on its trajectory's energy.", "known_errors": ["Against 15 barriers of small molecules on Ru, Rh, Ir and NiAl, derived from measurements (three are those of functionals that match molecular beams, one of them RPBE), the mean absolute error was 0.41 eV (46% of the mean size) in rev-vdW-DF2, 0.50 (55%) in r²SCAN+rVV10, 0.35 (39%) in optB88-vdW and 0.16 (18%) in RPBE. On average rev-vdW-DF2 put the 7 from the gas 0.56 eV (77%) too low, the 5 splittings on the surface 0.29 eV (31%) too low and the 3 recombinations 0.28 eV (22%) too high. In rev-vdW-DF2, 29 differences between them of over 0.2 eV (0.87 on average) were 58% off, and 86% had the right sign. So rev-vdW-DF2 missed our pass mark (0.2 eV and 25%, with differences under 50% off and 85% right in sign). RPBE met it. Trends between faces are barely tested. No measured case had a halogen, a precursor or a large ligand, or was on Mo or a silicide.", "A random 162 steps were searched again on PET-MAD alone, about three times as hard and from another seed. In rev-vdW-DF2 its top was over 0.1 eV lower (about 14% of a typical barrier) in 24, and that much higher in 11. Only 10 of the lower ones were converged saddles that lead to the products, and those were at most 0.5 eV lower.", "As a test of the program alone, VASP made r²SCAN+rVV10 single points on the same structures for 1099 steps of smaller fragments without spin. Its barriers differed from our DFT code's by a mean 0.004 eV (0.6% of their mean size), and by at most 0.03."], "outcome": "The top is a saddle that was converged on DFT's forces, with a negative curvature along its mode. DFT relaxations from its two sides gave the structures before and after it. Those could stop at 0.05 eV/Å, so either may be a shelf and no true minimum.", "top_above_the_reactants_eV": {"rev-vdW-DF2": 0.33, "r²SCAN+rVV10": 0.26, "optB88-vdW": 0.36, "RPBE": 0.3, "range": "0.10 eV, 32% of their mean size (0.10 eV without RPBE)"}, "reaction_energy_eV": {"rev-vdW-DF2": -0.97, "r²SCAN+rVV10": -1.15, "optB88-vdW": -0.83, "RPBE": -0.86, "range": "0.32 eV, 34% of their mean size (0.32 eV without RPBE)", "signs": "agree"}, "rates": {"about": "By transition-state theory, at kT/h over the highest in free energy of the top and the two sides, with no tunnelling, diffusion or count of equivalent paths. Where two fragments meet, a constant is per site, and is to be multiplied by both coverages. The adsorbate's atoms vibrate harmonically on a rigid slab, with imaginary modes and those under 50 cm⁻¹ raised to that, which understates the entropy of what is loosely bound.", "°C": [200, 300, 400], "forward": {"rev-vdW-DF2_zero_point_change_to_the_top_eV": -0.1, "rev-vdW-DF2_prefactor_over_the_top_at_300_°C_per_s": "1.1e+13", "log10_rate_constant_per_s": {"rev-vdW-DF2": [10.5, 11.0, 11.4], "r²SCAN+rVV10": [11.2, 11.6, 11.8], "optB88-vdW": [10.1, 10.7, 11.1], "RPBE": [10.7, 11.2, 11.5], "range": [1.1, 0.9, 0.7], "range_without_RPBE": [1.1, 0.9, 0.7]}}, "backward": {"rev-vdW-DF2_zero_point_change_to_the_top_eV": -0.01, "rev-vdW-DF2_prefactor_over_the_top_at_300_°C_per_s": "9.9e+12", "log10_rate_constant_per_s": {"rev-vdW-DF2": [-0.7, 1.7, 3.4], "r²SCAN+rVV10": [-1.9, 0.7, 2.6], "optB88-vdW": [0.4, 2.6, 4.2], "RPBE": [0.7, 2.9, 4.4], "range": [2.6, 2.2, 1.8], "range_without_RPBE": [2.3, 1.9, 1.6]}}}, "in_rev-vdW-DF2": {"apart": {"SiH2OC(CH3)(CHC(CH3)(O))*": "C to 1 Rh (×2); O to 1 Rh (×2); C to 2 Rh; Si to 2 Rh", "SiHOC(CH3)(CHC(CH3)(O))*": "C to 1 Rh (×3); O to 2 Rh; Si to 4 Rh", "H*": "H to 2 Rh"}, "along_the_path": {"before": {"eV_against_the_top_on_the_structures_mesh": 0.0, "parting_Si15–H16_Å": 1.83, "bonded": "C to 1 Rh (×2); O to 2 Rh; Si to 2 Rh; H to 1 Rh"}, "top": {"eV_against_the_top_on_the_structures_mesh": 0.0, "parting_Si15–H16_Å": 1.9, "bonded": "C to 1 Rh (×2); O to 2 Rh; Si to 2 Rh; H to 1 Rh"}, "after": {"eV_against_the_top_on_the_structures_mesh": -0.13, "parting_Si15–H16_Å": 2.81, "bonded": "C to 1 Rh (×2); O to 2 Rh; Si to 2 Rh; H to 2 Rh"}}, "at_the_top": {"bonds_to_the_slab_Å": {"C5–Rh(s)": [2.21], "O6–Rh(s)": [2.12, 2.19], "C7–Rh(s)": [2.3], "Si15–Rh(s)": [2.27, 2.35], "H16–Rh(s)": [1.67]}, "own_bonds_Å": {"C1–C5": 1.51, "C5–O6": 1.36, "C5–C7": 1.46, "C7–C9": 1.41, "C9–C10": 1.5, "C9–O14": 1.32, "O14–Si15": 1.8, "Si15–H16": 1.9, "Si15–H17": 1.5}, "bader_charge_e": 0.11, "bader_charges_e": {"C1": -0.01, "C5": 0.52, "O6": -0.99, "C7": -0.09, "C9": 0.65, "C10": 0.0, "O14": -1.3, "Si15": 1.97}, "work_function_eV": {"clean": 5.37, "with_it": 4.36}, "d_band_centre_of_the_bonded_atoms_when_clean_eV": -1.69, "largest_move_of_a_slab_atom_Å": 0.26, "wavenumbers_cm-1": "165i 67 87 126 128 146 162 183 211 240 253 268 294 342 356 373 416 455 486 498 554 575 615 768 797 834 888 951 976 985 1001 1106 1199 1223 1315 1343 1348 1358 1405 1416 1428 1458 1642 2116 2657 2901 2916 2957 3039 3040 3059", "structure_Å": "C1 0.00 0.00 2.66; H2 0.01 -0.94 2.04; H3 -1.03 0.24 2.93; H4 0.57 -0.27 3.56; C5 0.70 1.16 1.98; O6 1.98 0.91 1.63; C7 0.32 2.50 2.44; H8 -0.68 2.56 2.87; C9 1.14 3.60 2.74; C10 0.55 4.83 3.35; H11 -0.54 4.78 3.42; H12 0.82 5.72 2.75; H13 0.98 4.98 4.36; O14 2.45 3.57 2.56; Si15 3.42 4.93 1.89; H16 5.08 4.04 1.68; H17 3.61 5.77 3.11; Rh(s) -0.28 2.13 0.25; Rh(s) 2.45 2.19 0.01; Rh(s) 2.40 -0.57 0.07; Rh(s) 2.34 4.90 -0.10; Rh(s) 5.07 4.83 0.22"}}, "run_times": ["a search for a fragment's poses with the learned potential PET-MAD (97 atoms): 1,081 s on 16 vCPUs (AMD EPYC).", "a search for a step's saddles with the learned potential PET-MAD (97 atoms): 1,200 s on 16 vCPUs (Intel Xeon).", "rev-vdW-DF2 search for a saddle and its ends in our DFT code, with the learned potential PET-MAD choosing the steps (97 atoms): 744 s on 16 vCPUs (AMD EPYC).", "rev-vdW-DF2 relaxation of a slab in our DFT code (80 atoms): 67 s on 16 vCPUs (Intel Xeon).", "rev-vdW-DF2 single point on a slab in our DFT code, with a search for lower electronic states, 3 runs (80 to 97 atoms): 36 to 1,051 s each on 16 vCPUs (AMD EPYC, Intel Xeon).", "r²SCAN+rVV10 single point on a slab in our DFT code, with a search for lower electronic states, 2 runs (80 to 97 atoms): 157 to 244 s each on 16 vCPUs (AMD EPYC).", "optB88-vdW single point on a slab in our DFT code, with a search for lower electronic states, 2 runs (80 to 97 atoms): 129 to 186 s each on 16 vCPUs (Intel Xeon).", "RPBE single point on a slab in our DFT code, with a search for lower electronic states, 2 runs (80 to 97 atoms): 76 to 153 s each on 16 vCPUs (AMD EPYC, Intel Xeon).", "searches for saddles and their ends with a learned potential, and not DFT (97 atoms): 25 s on one shared H100.", "rev-vdW-DF2 force constants of an adsorbate by finite differences in our DFT code, 3 runs (97 atoms): 654 to 1,904 s each on 16 vCPUs (AMD EPYC, Intel Xeon)."]}